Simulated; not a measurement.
{"material": "amorphous Tb₀.₇Zr₀.₃O₁.₆₅ on GaAs", "family": "amorphous insulators on silicon, germanium and other cubic channels", "design": {"channel": "GaAs", "host": "Tb", "guest": "Zr", "share": 0.3, "nitrogen": 0}, "what": "one cell of amorphous Tb₀.₇Zr₀.₃O₁.₆₅", "formula": "Tb26Zr11O61", "method": "Quenched from the melt with the learned potential PET-MAD, which also gave the vibrations, and relaxed with its cell in r²SCAN (our DFT code). The gap with vibrations is from one snapshot, so its difference from the gap at rest is noisy. A gap is at Γ. It passes over one filled level for every 20 anions, and up to as many empty ones that are spread over fewer than ten atoms. The optical permittivity is from r²SCAN in VASP.", "check_against_measurements": {"summary": "This method failed its check, against internal photoemission from one group on 12 channels and photoemission from seven groups on silicon. Between channels, a change in the insulator's conduction edge over the channel's valence edge was 0.68 eV off (root mean square), where 0.5 was allowed and predicting no change gives 0.70. A change of insulator was 0.69 eV off for electrons, against 0.64, and 0.87 for holes, against 0.92. Without silica, both were about twice as far off as predicting no change. Against internal photoemission, the conduction edges of insulators other than silica lay 0.5 eV too low on silicon, on average, and 0.5 eV too high on germanium. Barriers for holes were 0.7 eV too high on average, and Al₂O₃'s and HfO₂'s on silicon 0.9 to 2.3 eV too high. Nine of the alloy channels weren't compared, SiGe among them. The channel's gap, which the barrier for electrons subtracts, is unchecked, as are the density, the permittivity and the bonds.", "properties": {}}, "known_limit": "Where our DFT code holds a lanthanide's 4f shell in the core, it uses pslibrary's PAW files with an added f projector. That projector was set by agreement with VASP, so a repeat in VASP isn't wholly independent.", "caveats": ["The learned potential treated Tb as Y. DFT has Tb with its 4f shell in the core, so the edges leave out any 4f levels.", "By our own rule, a cell is partly crystallised if its cations' strongest Bragg peak is over half a perfect crystal's. Glassy ones have 0.15 to 0.4 of it, and some lie between.", "The hybrid's gaps of these glasses can miss those of real films by about 2 eV either way. Silica's is 9.9 eV against a measured 8.9 (Afanas'ev and Stesmans, 2000)."], "quench_ps": 13.8, "partly_crystallised": true, "density_g_cm3": 7.201, "optical_permittivity_zz": 3.981, "gap_ev": {"r2scan": 4.091, "hse06": 5.073, "dielectric_dependent_pbe0": 5.826, "dielectric_dependent_pbe0_with_vibrations": 5.629}, "cations": {"Tb": {"anions_around": 6.385, "median_bond_angstrom": 2.309}, "Zr": {"anions_around": 6.091, "median_bond_angstrom": 2.113}}, "largest_force_left_ev_angstrom": 0.054, "structure_from_learned_potential": {"lattice_angstrom": [[11.21, 0.0, 0.0], [0.0, 11.21, 0.0], [0.0, 0.0, 11.21]], "sites_fractional": [["O", 0.7635, 0.3107, 0.9548], ["O", 0.0771, 0.1706, 0.4002], ["O", 0.8277, 0.4873, 0.116], ["O", 0.5584, 0.5439, 0.8188], ["Tb", 0.1665, 0.2623, 0.7847], ["Zr", 0.4451, 0.4417, 0.9147], ["O", 0.0236, 0.3034, 0.9084], ["Tb", 0.4495, 0.8743, 0.0913], ["Tb", 0.9126, 0.4614, 0.9134], ["O", 0.4494, 0.7056, 0.3848], ["O", 0.7761, 0.9303, 0.6601], ["Tb", 0.1648, 0.0929, 0.2249], ["O", 0.3349, 0.3805, 0.7701], ["O", 0.6698, 0.6094, 0.5203], ["O", 0.0768, 0.8046, 0.9858], ["Tb", 0.7189, 0.6227, 0.7222], ["Zr", 0.6839, 0.2244, 0.8129], ["O", 0.7509, 0.8968, 0.3858], ["Tb", 0.9365, 0.2732, 0.3317], ["Zr", 0.1994, 0.8111, 0.6178], ["O", 0.8819, 0.7089, 0.6655], ["O", 0.1, 0.8907, 0.7615], ["Tb", 0.675, 0.3517, 0.1339], ["O", 0.3091, 0.0481, 0.3701], ["Zr", 0.4795, 0.5722, 0.2372], ["Tb", 0.2124, 0.674, 0.018], ["Zr", 0.6809, 0.032, 0.5463], ["O", 0.8663, 0.4691, 0.7247], ["Tb", 0.9527, 0.5771, 0.2376], ["O", 0.3024, 0.1313, 0.8548], ["O", 0.2162, 0.5463, 0.516], ["O", 0.6912, 0.3195, 0.6691], ["O", 0.582, 0.4108, 0.3038], ["Tb", 0.9433, 0.8604, 0.3954], ["Tb", 0.6508, 0.4128, 0.4915], ["Tb", 0.4583, 0.2379, 0.3348], ["Zr", 0.4214, 0.1577, 0.0039], ["O", 0.6426, 0.6651, 0.2546], ["Tb", 0.7172, 0.6583, 0.0669], ["O", 0.5934, 0.7878, 0.9933], ["O", 0.8285, 0.6472, 0.9], ["Zr", 0.6254, 0.752, 0.4147], ["Tb", 0.2102, 0.3617, 0.4608], ["Tb", 0.6896, 0.9243, 0.8595], ["Tb", 0.9757, 0.5558, 0.5642], ["O", 0.8892, 0.8889, 0.8683], ["O", 0.3644, 0.6938, 0.1578], ["O", 0.9964, 0.6737, 0.4007], ["O", 0.471, 0.3237, 0.513], ["O", 0.2282, 0.8113, 0.4334], ["O", 0.5181, 0.2702, 0.8762], ["O", 0.8027, 0.0005, 0.0755], ["O", 0.544, 0.0296, 0.9691], ["O", 0.7976, 0.2138, 0.2042], ["O", 0.0491, 0.2489, 0.1618], ["Tb", 0.9154, 0.1803, 0.0253], ["Tb", 0.196, 0.3844, 0.1637], ["O", 0.0831, 0.3923, 0.638], ["O", 0.8761, 0.7448, 0.1591], ["Zr", 0.3933, 0.9015, 0.4221], ["O", 0.093, 0.6726, 0.6748], ["O", 0.0563, 0.0429, 0.0269], ["O", 0.8508, 0.391, 0.4733], ["O", 0.333, 0.4825, 0.2942], ["Zr", 0.9493, 0.895, 0.08], ["O", 0.5942, 0.0965, 0.6996], ["O", 0.6165, 0.1304, 0.4015], ["O", 0.3281, 0.7098, 0.6861], ["O", 0.6182, 0.7845, 0.7532], ["O", 0.3147, 0.9507, 0.5954], ["O", 0.5488, 0.5073, 0.073], ["O", 0.5507, 0.8915, 0.513], ["O", 0.54, 0.1954, 0.1548], ["O", 0.2611, 0.225, 0.5989], ["O", 0.0629, 0.4294, 0.3381], ["O", 0.3123, 0.0374, 0.0888], ["Tb", 0.2232, 0.6379, 0.3494], ["Tb", 0.459, 0.723, 0.8294], ["O", 0.1296, 0.581, 0.1671], ["O", 0.3307, 0.5771, 0.9012], ["O", 0.0768, 0.5796, 0.8873], ["O", 0.8312, 0.1212, 0.8141], ["Tb", 0.9035, 0.2851, 0.6402], ["O", 0.5137, 0.9223, 0.2693], ["Tb", 0.2288, 0.5426, 0.721], ["Tb", 0.6738, 0.0472, 0.2294], ["Zr", 0.935, 0.9915, 0.7048], ["Tb", 0.1991, 0.9691, 0.9173], ["O", 0.0335, 0.9272, 0.5505], ["O", 0.3273, 0.8262, 0.9416], ["O", 0.028, 0.9391, 0.2421], ["O", 0.8412, 0.122, 0.546], ["Tb", 0.4338, 0.2293, 0.6777], ["O", 0.0467, 0.1381, 0.691], ["O", 0.3408, 0.3328, 0.0327], ["Zr", 0.9813, 0.7299, 0.8179], ["Tb", 0.1705, 0.0738, 0.5324], ["O", 0.2713, 0.2595, 0.2842]]}, "structure_after_r2scan": {"lattice_angstrom": [[11.173, -0.221, 0.087], [-0.221, 11.472, 0.129], [0.087, 0.129, 11.001]], "sites_fractional": [["O", 0.777, 0.3032, 0.9438], ["O", 0.0324, 0.2191, 0.4683], ["O", 0.8277, 0.4815, 0.1122], ["O", 0.5668, 0.553, 0.8119], ["Tb", 0.1685, 0.2617, 0.7918], ["Zr", 0.4506, 0.441, 0.9057], ["O", 0.0401, 0.3117, 0.932], ["Tb", 0.4465, 0.8622, 0.0964], ["Tb", 0.9158, 0.4583, 0.9057], ["O", 0.4551, 0.6496, 0.3925], ["O", 0.8227, 0.964, 0.5928], ["Tb", 0.1583, 0.0812, 0.2092], ["O", 0.3419, 0.3802, 0.767], ["O", 0.6826, 0.6273, 0.5158], ["O", 0.0835, 0.8019, 0.9952], ["Tb", 0.7322, 0.6459, 0.7154], ["Zr", 0.6888, 0.2146, 0.8076], ["O", 0.7315, 0.9148, 0.3676], ["Tb", 0.9095, 0.2715, 0.3291], ["Zr", 0.2127, 0.8195, 0.6149], ["O", 0.8978, 0.7452, 0.6665], ["O", 0.1076, 0.8856, 0.767], ["Tb", 0.6739, 0.3464, 0.1206], ["O", 0.2784, 0.0451, 0.3641], ["Zr", 0.4874, 0.5535, 0.2374], ["Tb", 0.2185, 0.6684, 0.0182], ["Zr", 0.6724, 0.0356, 0.5293], ["O", 0.8692, 0.4869, 0.713], ["Tb", 0.9515, 0.5762, 0.2435], ["O", 0.3119, 0.1321, 0.8542], ["O", 0.1918, 0.5499, 0.5105], ["O", 0.7128, 0.3153, 0.6693], ["O", 0.5909, 0.4083, 0.302], ["Tb", 0.9176, 0.8632, 0.4258], ["Tb", 0.6611, 0.427, 0.4962], ["Tb", 0.4419, 0.2563, 0.3413], ["Zr", 0.423, 0.1605, 0.0121], ["O", 0.6405, 0.6629, 0.2465], ["Tb", 0.7174, 0.6487, 0.059], ["O", 0.5936, 0.786, 0.9992], ["O", 0.8399, 0.6416, 0.8958], ["Zr", 0.6059, 0.7525, 0.4053], ["Tb", 0.1836, 0.3653, 0.4604], ["Tb", 0.6967, 0.9319, 0.8936], ["Tb", 0.9826, 0.5707, 0.5632], ["O", 0.8928, 0.8814, 0.877], ["O", 0.3717, 0.6795, 0.1591], ["O", 0.9754, 0.6853, 0.4006], ["O", 0.4936, 0.3214, 0.5219], ["O", 0.2669, 0.8101, 0.4384], ["O", 0.5281, 0.2678, 0.8807], ["O", 0.8005, 0.9867, 0.0766], ["O", 0.5568, 0.0305, 0.0085], ["O", 0.7829, 0.2014, 0.1868], ["O", 0.0366, 0.2259, 0.1741], ["Tb", 0.9158, 0.172, 0.0235], ["Tb", 0.1803, 0.3766, 0.1623], ["O", 0.0844, 0.3926, 0.6575], ["O", 0.8751, 0.7355, 0.1462], ["Zr", 0.4049, 0.9447, 0.431], ["O", 0.1025, 0.6795, 0.679], ["O", 0.0609, 0.0374, 0.0228], ["O", 0.8591, 0.4154, 0.464], ["O", 0.3323, 0.4615, 0.2953], ["Zr", 0.9495, 0.8887, 0.0886], ["O", 0.5977, 0.0927, 0.6951], ["O", 0.533, 0.0902, 0.4093], ["O", 0.3362, 0.7128, 0.6816], ["O", 0.6408, 0.8046, 0.7606], ["O", 0.3133, 0.9744, 0.6045], ["O", 0.5543, 0.4975, 0.0645], ["O", 0.5482, 0.8768, 0.5241], ["O", 0.5271, 0.2017, 0.1651], ["O", 0.2621, 0.2327, 0.5933], ["O", 0.052, 0.4193, 0.317], ["O", 0.3134, 0.0289, 0.0882], ["Tb", 0.2531, 0.6427, 0.3452], ["Tb", 0.4707, 0.7267, 0.8224], ["O", 0.1354, 0.5847, 0.1767], ["O", 0.34, 0.5729, 0.9006], ["O", 0.0858, 0.5791, 0.8891], ["O", 0.8227, 0.0991, 0.8183], ["Tb", 0.9098, 0.2881, 0.6168], ["O", 0.5021, 0.8869, 0.2825], ["Tb", 0.231, 0.5446, 0.7213], ["Tb", 0.6598, 0.0441, 0.2157], ["Zr", 0.9481, 0.9745, 0.7169], ["Tb", 0.2095, 0.9657, 0.9147], ["O", 0.055, 0.9252, 0.5505], ["O", 0.3347, 0.8229, 0.9363], ["O", 0.0112, 0.9429, 0.256], ["O", 0.7745, 0.1744, 0.4688], ["Tb", 0.4321, 0.2178, 0.6791], ["O", 0.0441, 0.1282, 0.707], ["O", 0.3419, 0.3225, 0.033], ["Zr", 0.995, 0.7299, 0.8271], ["Tb", 0.1625, 0.0872, 0.5232], ["O", 0.2447, 0.2519, 0.2961]]}, "run_times": ["r²SCAN and HSE06 on the channel's crystal in our DFT code (8 atoms): 46 s on 16 vCPUs (Intel Xeon).", "melt, quench and vibrations of the glass with PET-MAD, 6 runs (98 atoms): 1,712 to 2,643 s each on 4 vCPUs (AMD EPYC).", "r²SCAN relaxation of the glass in our DFT code, 6 runs (98 atoms): 150 to 511 s each on 16 vCPUs (AMD EPYC, Intel Xeon).", "levels of the glass in our DFT code, once with HSE06 and twice with dielectric-dependent PBE0, 6 runs (98 atoms): 192 to 451 s each on 16 vCPUs (AMD EPYC, Intel Xeon).", "melt and quench of the insulator on the channel with PET-MAD, 10 runs (222 atoms): 500 to 1,130 s each on 16 vCPUs (AMD EPYC, Intel Xeon).", "r²SCAN relaxation of the stack in our DFT code, 10 runs (222 atoms): 287 to 617 s each on 16 vCPUs (AMD EPYC, Intel Xeon)."]}